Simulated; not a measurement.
{"material": "Cmcm TiSi₂(010) on Fd-3m Bi₂Ir₂O₇(100)", "family": "joints between two conductors", "design": {"substrate": "Bi2Ir2O7", "film": "TiSi2 Cmcm", "fit": 1}, "method": "One abrupt interface between two stoichiometric slabs in vacuum, at 0 K, with the film strained to the substrate. Indices are on the axes of each space group's standard setting. Each crystal was relaxed beforehand in r²SCAN+rVV10 in VASP. The learned potential PET-MAD ranked its faces and endings, and with D3 chose the arrangement, and but for magnetic metals and some other magnets set the film's thinning and inner displacements and each slab's far face, which DFT holds as they are. r²SCAN+rVV10 in our DFT code (PAW, 480 eV, dipole correction) relaxed up to 6 Å on each side of the interface, and the same atoms of each slab alone, for up to three pairs of endings. The values are those of the pair with the highest work of separation less the cost of its two cuts, which is the potential's less what the bare slabs gain in DFT.", "check_against_measurements": {"summary": "The works were compared with published values for 30 pairs. The 6 pairs of solid elements, whose values rest on estimated surface energies, were 0.27 J/m² off (root mean square), but the 24 of a metal on a carbide, nitride or boride, mostly measured as liquid drops and then raised by 28% (the median by which the solid metals' calculated surface energies exceed their liquids' measured surface tensions), were 1.3 J/m² too high on average, and their differences hardly beat predicting none (1.15 against 1.26 J/m²). The work functions of 41 faces, nearly all of elements, were 0.31 eV off, and 0.11 eV too low on average. Works between other compounds, and the distance, are unchecked. About a fifth of the library was added after this comparison: most of its magnets, ordered alloys and semimetals, every crystal of over 24 atoms, and those with Pr, Nd or a noble gas.", "properties": {"work of separation": {"bar": "missed, with an error in a change of 1.18 J/m², against a bar of 0.45 and 1.44 for predicting no change", "least_change_taken_as_resolved": "1.45 J/m²"}, "contact potential": {"bar": "missed, with an error in a change of 0.41 eV, against a bar of 0.30 and 0.82 for predicting no change", "least_change_taken_as_resolved": "0.45 eV"}}}, "warnings": ["Nothing tests how far the two crystals would react in time, or whether this interface could be grown. Other faces, endings or oxygen contents can give very different values."], "caution": "Some of these results are doubtful; see the notes after them.", "substrate": {"formula": "Bi2Ir2O7", "space_group": "Fd-3m", "lattice_lengths_A": [10.308, 10.308, 10.308], "face": "(100)", "cells_in_the_ending": 1, "outer_planes_before_relaxing": "BiIr, O at 0.8 Å, O₅ at 1.3 Å, O at 1.7 Å (the cut goes through a plane of Bi₂Ir₂, and leaves it partly filled, with BiIr)", "on_the_relaxed_bare_face": "each element's outermost atom lies at a depth of 0.0 Å for Bi, 0.3 Å for Ir and 0.6 Å for O", "bare_work_function_eV": 4.35}, "film": {"formula": "TiSi2", "space_group": "Cmcm", "lattice_lengths_A": [3.522, 13.501, 3.563], "face": "(010)", "cells_in_the_ending": 1, "outer_planes_before_relaxing": "Ti, Si at 0.6 Å, Si at 2.2 Å, Ti at 2.8 Å", "on_the_relaxed_bare_face": "each element's outermost atom lies at a depth of 0.0 Å for Ti and 0.1 Å for Si", "note": "The lattice lengths are the unstrained crystal's, and the bare levels the strained film's.", "bare_work_function_eV": 3.68}, "fit": "4 cells of TiSi₂(010) on 1 of Bi₂Ir₂O₇(100), with [001] along [011], in 53.1 Å² and 103 atoms; the film is strained by +3.5% and +2.3% in the plane and −1.3% along its normal", "values": {"work_of_separation_J_per_m2": 2.76, "shortest_distance_across_A": 1.76, "contact_potential_eV": -0.66}, "standard_errors": {}, "definitions": {"work_of_separation_J_per_m2": "The energy to part the interface into two relaxed slabs, with the film still strained.", "shortest_distance_across_A": "The shortest distance between an atom of the substrate and one of the film.", "contact_potential_eV": "The film's work function less the substrate's, on the bare faces that join."}, "search": ["the learned potential PET-MAD, with D3's dispersion, relaxed 40 placings of 3 pairs of endings, and has a work of separation of 3.07 J/m² for this one", "Bi₂Ir₂O₇ ends, before relaxing and in one cell of its face, in BiIr, O at 0.8 Å, O₅ at 1.3 Å, O at 1.7 Å (the cut goes through a plane of Bi₂Ir₂, and leaves it partly filled, with BiIr)", "TiSi₂ ends, before relaxing and in one cell of its face, in Ti, Si at 0.6 Å, Si at 2.2 Å, Ti at 2.8 Å"], "other_endings": ["in the same DFT with TiSi₂ ending in Si₂, Ti at 2.0 Å, Si at 2.6 Å, which ranks 0.15 J/m² behind: contact potential +0.93 eV and work of separation 2.60 J/m², with a bare work function of 5.28 eV for TiSi₂ and Si–O nearest across (its joined cell's furthest atom, of O, moved 1.22 Å; less sure, for a rearranged joined cell)", "in the same DFT with TiSi₂ ending in Si, Ti at 0.6 Å, Si₂ at 2.6 Å, which ranks 0.63 J/m² behind: contact potential −0.12 eV and work of separation 2.11 J/m², with a bare work function of 4.22 eV for TiSi₂ and Si–O nearest across (its joined cell's furthest atom, of O, moved 1.17 Å; less sure, for the start of a reaction or of mixing)"], "bonding": "shortest distance across 1.76 Å (Ti–O, the film's atom first); contacts within 1.17 times their covalent radii and 0.7 Å of both atoms' shortest: Ti–O 3.8 per nm² at 1.76–1.79 Å, Ti–Ir 1.9 per nm² at 2.38 Å, Si–Ir 3.8 per nm² at 2.44–2.47 Å, Ti–Bi 1.9 per nm² at 2.67 Å", "structure": {"cell_A": [[7.289, 0.0, 0.0], [0.0, 7.289, 0.0], [0.0, 0.0, 40.32]], "symbols": "Bi Ir O O O O O O O Bi Bi Ir Ir O O O O O O O Bi Bi Ir Ir O O O O O O O Bi Bi Ir Ir O O O O O O O Bi Bi Ir Ir O O O O O O O Bi Ir Si Si Ti Si Si Ti Si Si Ti Si Si Ti Si Si Ti Si Si Ti Si Si Ti Si Si Ti Si Si Ti Si Si Ti Si Si Ti Si Si Ti Si Si Ti Si Si Ti Si Si Ti Si Si Ti", "substrate_atoms": 55, "positions_from_the_learned_potential_A": [[3.64, 1.39, 7.37], [7.28, 5.73, 7.64], [7.29, 3.89, 8.02], [3.64, 3.38, 7.97], [1.64, 5.98, 8.42], [5.62, 1.52, 8.46], [1.66, 1.52, 8.46], [5.64, 5.99, 8.41], [3.64, 0.13, 9.11], [1.86, 3.55, 9.45], [5.42, 3.54, 9.45], [5.45, 0.05, 9.82], [1.84, 0.05, 9.82], [7.29, 7.28, 10.59], [0.0, 3.6, 10.83], [2.13, 1.54, 11.06], [5.17, 5.85, 11.1], [2.12, 5.85, 11.1], [5.16, 1.54, 11.06], [3.64, 3.66, 11.52], [0.0, 5.45, 12.22], [7.29, 1.89, 12.3], [3.65, 1.86, 12.33], [3.65, 5.46, 12.33], [3.64, -0.0, 13.15], [-0.0, 7.29, 13.6], [5.15, 2.14, 13.6], [2.14, 5.15, 13.6], [5.15, 5.15, 13.6], [2.14, 2.14, 13.6], [-0.0, 3.64, 14.05], [5.45, 0.01, 14.95], [1.85, 0.02, 14.88], [1.85, 3.65, 14.87], [5.47, 3.65, 14.85], [3.66, 3.75, 15.7], [3.69, 7.2, 16.7], [5.82, 5.15, 16.08], [1.56, 2.08, 16.11], [5.88, 2.15, 16.05], [1.57, 5.21, 16.14], [7.22, 7.28, 16.53], [3.53, 1.67, 17.99], [3.48, 5.26, 17.59], [7.28, 5.47, 17.34], [0.02, 1.82, 17.32], [0.24, 3.64, 18.02], [3.73, 3.56, 19.87], [1.39, 5.89, 18.7], [5.82, 1.78, 18.65], [1.38, 1.34, 18.72], [5.74, 5.48, 18.63], [3.89, 0.21, 19.67], [6.11, 3.65, 19.67], [1.29, 7.23, 20.2], [5.08, 7.28, 32.95], [6.9, 5.46, 32.93], [5.08, 5.46, 30.94], [6.9, 7.28, 30.49], [5.08, 3.64, 28.88], [6.9, 5.46, 28.3], [5.08, 5.46, 26.34], [6.9, 7.28, 26.33], [5.05, 7.28, 24.37], [6.96, 5.54, 23.81], [5.08, 5.4, 22.26], [7.0, 3.63, 22.16], [1.43, 7.28, 32.95], [3.25, 5.46, 32.93], [1.43, 5.46, 30.94], [3.25, 7.28, 30.49], [1.43, 3.64, 28.88], [3.25, 5.46, 28.3], [1.43, 5.46, 26.36], [3.26, 7.28, 26.32], [1.46, 7.28, 24.39], [3.19, 5.49, 23.69], [1.43, 5.56, 21.96], [3.22, 3.61, 21.58], [5.08, 3.64, 32.95], [6.9, 1.81, 32.93], [5.08, 1.81, 30.94], [6.9, 3.63, 30.49], [5.08, 7.28, 28.88], [6.9, 1.81, 28.3], [5.08, 1.82, 26.34], [6.9, 3.64, 26.34], [5.04, 3.64, 24.38], [6.97, 1.73, 23.82], [5.1, 1.88, 22.3], [6.76, 7.27, 21.75], [1.43, 3.64, 32.95], [3.25, 1.81, 32.93], [1.43, 1.81, 30.94], [3.25, 3.63, 30.49], [1.43, 7.28, 28.88], [3.25, 1.81, 28.3], [1.43, 1.81, 26.36], [3.25, 3.64, 26.32], [1.44, 3.64, 24.41], [3.18, 1.78, 23.69], [1.42, 1.69, 21.94], [3.52, 0.03, 21.38]], "relaxed_positions_A": [[3.64, 1.39, 7.37], [7.28, 5.73, 7.64], [7.29, 3.89, 8.02], [3.64, 3.38, 7.97], [1.64, 5.98, 8.42], [5.62, 1.52, 8.46], [1.66, 1.52, 8.46], [5.64, 5.99, 8.41], [3.64, 0.13, 9.11], [1.86, 3.55, 9.45], [5.42, 3.54, 9.45], [5.45, 0.05, 9.82], [1.84, 0.05, 9.82], [7.29, 7.28, 10.59], [0.0, 3.6, 10.83], [2.13, 1.54, 11.06], [5.17, 5.85, 11.1], [2.12, 5.85, 11.1], [5.16, 1.54, 11.06], [3.64, 3.66, 11.52], [0.0, 5.45, 12.22], [7.29, 1.89, 12.3], [3.65, 1.86, 12.33], [3.65, 5.46, 12.33], [3.64, 0.0, 13.15], [0.0, 7.29, 13.6], [5.15, 2.14, 13.6], [2.14, 5.15, 13.6], [5.15, 5.15, 13.6], [2.14, 2.14, 13.6], [0.0, 3.64, 14.05], [5.46, 0.01, 14.96], [1.87, 0.03, 14.9], [1.85, 3.65, 14.86], [5.47, 3.66, 14.84], [3.66, 3.75, 15.68], [3.68, 7.2, 16.66], [5.8, 5.15, 16.08], [1.55, 2.07, 16.08], [5.87, 2.15, 16.04], [1.58, 5.22, 16.11], [7.24, 7.29, 16.54], [3.54, 1.66, 18.02], [3.49, 5.25, 17.58], [7.29, 5.48, 17.32], [0.02, 1.82, 17.3], [0.23, 3.65, 17.99], [3.78, 3.54, 19.85], [1.43, 5.93, 18.64], [5.83, 1.77, 18.65], [1.4, 1.35, 18.7], [5.75, 5.49, 18.62], [3.85, 0.2, 19.67], [6.15, 3.66, 19.64], [1.23, 7.23, 20.2], [5.07, 7.27, 33.0], [6.89, 5.44, 32.98], [5.07, 5.44, 30.99], [6.89, 7.27, 30.54], [5.07, 3.62, 28.93], [6.89, 5.45, 28.35], [5.07, 5.45, 26.38], [6.9, 7.27, 26.38], [5.05, 7.27, 24.4], [6.97, 5.52, 23.84], [5.08, 5.4, 22.3], [6.96, 3.62, 22.18], [1.43, 7.27, 33.0], [3.25, 5.44, 32.98], [1.43, 5.44, 30.99], [3.25, 7.27, 30.54], [1.43, 3.62, 28.93], [3.25, 5.45, 28.35], [1.43, 5.45, 26.39], [3.25, 7.27, 26.36], [1.45, 7.26, 24.42], [3.17, 5.48, 23.68], [1.42, 5.5, 21.91], [3.24, 3.6, 21.56], [5.07, 3.63, 33.0], [6.89, 1.8, 32.98], [5.07, 1.8, 30.99], [6.89, 3.62, 30.54], [5.07, 7.27, 28.93], [6.89, 1.8, 28.35], [5.07, 1.79, 26.39], [6.89, 3.63, 26.4], [5.04, 3.63, 24.41], [6.98, 1.73, 23.85], [5.1, 1.86, 22.33], [6.79, 7.26, 21.84], [1.43, 3.63, 33.0], [3.25, 1.8, 32.98], [1.43, 1.8, 30.99], [3.25, 3.62, 30.54], [1.43, 7.27, 28.93], [3.25, 1.8, 28.35], [1.43, 1.8, 26.4], [3.25, 3.62, 26.35], [1.44, 3.62, 24.45], [3.16, 1.77, 23.68], [1.41, 1.73, 21.9], [3.48, 0.03, 21.38]], "largest_force_eV_per_A": 0.026}, "notes_on_the_results": {"warnings": ["The crystals have begun to react or mix, and the values include that. These atoms have lost at least half of their shortest bonds to their own crystal, and are bonded to the other: 1 O of Bi₂Ir₂O₇ (from Ir to Ti)."]}, "run_times": ["structure search with the learned potential PET-MAD and D3 (103 atoms): 353 s on 16 vCPUs (AMD EPYC).", "r²SCAN+rVV10 relaxation of a slab in our DFT code, 8 runs (48 to 103 atoms): 21 to 350 s each on 16 vCPUs (AMD EPYC).", "r²SCAN+rVV10 single point of a slab in our DFT code, 7 runs (48 to 103 atoms): 25 to 300 s each on 16 vCPUs (AMD EPYC)."]}